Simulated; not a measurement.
{"formula": "Bi2WO6", "space_group": "C2/m", "property": "effective masses", "method": {"name": "r²SCAN without spin–orbit coupling or phonons, as the bare bands' conductivity masses, averaged over each edge's carriers at 300 K", "program": "The DFT code and BoltzTraP2 26.3.1", "known_error": "Without spin–orbit coupling, masses in compounds of Tl, Pb, Bi, Po or At can be far off, and in our tests on two lead chalcogenides were about four times the measured ones or more."}, "notes": ["A carrier's mass is the harmonic mean over directions.", "The distance to the next band is the least at one k-point, among the states within 0.1 eV of the edge.", "Spin–orbit coupling on its heavy atoms can change the masses markedly.", "Coordinates of k are in the reciprocal axes of the conventional cell.", "The remaining notes are on the crystal's structure and ground state.", "A real form can lie above another if it is made at high pressure or temperature. DFT can also misrank two forms, as r²SCAN puts rutile above anatase, and hcp Co above bcc.", "With spin–orbit coupling a gap in r²SCAN is usually too narrow, so it needn't be nearer the real one than the gap without."], "caution": "The crystal's structure or ground state is in some doubt; see the notes after the results.", "structure": {"cell": {"a": 16.207, "b": 3.809, "c": 8.246, "beta": 102.11}, "sites": [["Bi", "4i", 0.167, 0, 0.0697], ["Bi", "4i", 0.1799, 0, 0.6035], ["W", "4i", 0.4967, 0, 0.2961], ["O", "4i", 0.0062, 0, 0.6852], ["O", "4i", 0.2318, 0, 0.3647], ["O", "4i", 0.2526, 0, 0.8819], ["O", "4i", 0.3917, 0, 0.1614], ["O", "4i", 0.422, 0, 0.4898], ["O", "4i", 0.4288, 0, 0.8328]], "relaxed_in": "r²SCAN", "starting_structure": "a calculated one from the Materials Project"}, "values": {"electron_mass_mₑ": 2.2, "electron_masses_by_direction_mₑ": {"along b": 1.2, "along c": 2.2, "normal to the bc plane": 8.1}, "electron_density_of_states_mass_mₑ": 2.9, "effective_density_of_conduction_states_at_300_K_per_cm3": 1.2e+20, "conduction_bottom_at": "zone-boundary point k = (0, 0, 0.5)", "distance_to_the_next_conduction_band_eV": 0.03, "hole_mass_mₑ": 2.8, "hole_masses_by_direction_mₑ": {"along b": 1.1, "at 35° from the normal to the ab plane": 10, "at 35° from a": 21}, "hole_density_of_states_mass_mₑ": 5.5, "effective_density_of_valence_states_at_300_K_per_cm3": 3.2e+20, "valence_top_at": "near k = (0.08, 0.47, 0)", "distance_to_the_next_valence_band_eV": 0.03}, "ground_state": {"method": "r²SCAN", "program": "dft", "energy_above_hull_meV_per_atom": 22, "magnetic_order": "none"}, "notes_on_the_results": {"notes": ["The remaining notes are on the crystal's structure and ground state.", "The crystal lies 22 meV per atom above another structure of this formula, a measured one (COD 2108252) in space group Pca2_1.", "Without spin–orbit coupling, a wide gap in r²SCAN of an oxide of Bi is typically within about 10% of the measured edge of absorption."]}, "run_times": {"this_property": ["r²SCAN single point with band energies, 5 runs (18 atoms, 36 k-points): from 8 s (bands at 69 k-points) to 32 s (bands at 285 k-points) on 16 vCPUs, summing to 1.8 min.", "r²SCAN single point with band energies (18 atoms, 36 k-points, bands at 1 k-point): 13 s on 4 vCPUs (Intel Xeon).", "BoltzTraP2, band interpolation and Boltzmann transport (18 atoms, 5 bands, 576 irreducible k-points): 8 s on 4 vCPUs (AMD EPYC).", "Together these used 30 vCPU-minutes."]}}